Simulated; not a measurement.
{"formula": "Mg2Ge3O8", "space_group": "C2/m", "property": "infrared spectrum", "method": {"name": "r²SCAN, from the harmonic vibrations at Γ and the Born charges", "program": "dft", "known_error": "In our tests of r²SCAN on 200 measured infrared and Raman lines of 41 crystals, half of the frequencies were within 1.6% and nine in ten within 7%, soft ones worst, but no intensity was compared with a measurement."}, "notes": ["By symmetry, the optical modes are 10Ag + 8Bg, seen in Raman spectra alone; and 7Au + 11Bu, seen in infrared spectra alone.", "The lines are at their harmonic, transverse frequencies. Stability away from Γ wasn't calculated. Intensities are areas, averaged over directions and for a mole of the formula as it's written. A relative one has the largest as 100, and is null where symmetry forbids the line. Brackets give the direction of the field that is absorbed. Only the main shares of the kinetic energy are given. A line with no motion named may still stretch bonds.", "The remaining notes are on the crystal's structure and ground state.", "The gap in r²SCAN is typically 20 to 30% too narrow, by our tests."], "values": {"infrared_active_lines": 18, "strongest_line_cm-1": 438, "its_intensity_km_per_mol": 2751, "total_intensity_km_per_mol": 8343, "highest_polar_longitudinal_frequency_cm-1": 782, "lines": [{"frequency_cm-1": 176, "symmetry": "Bg", "relative_intensity": null, "raman_active": true, "kinetic_energy": "Ge 87%"}, {"frequency_cm-1": 205, "symmetry": "Bu (⊥ b)", "relative_intensity": 0, "raman_active": false, "kinetic_energy": "Ge 91%"}, {"frequency_cm-1": 218, "symmetry": "Au (∥ b)", "relative_intensity": 0, "raman_active": false, "kinetic_energy": "Ge 64%, Mg 25%"}, {"frequency_cm-1": 231, "symmetry": "Ag", "relative_intensity": null, "raman_active": true, "kinetic_energy": "Mg 76%, O 24%"}, {"frequency_cm-1": 234, "symmetry": "Bg", "relative_intensity": null, "raman_active": true, "kinetic_energy": "Ge 83%"}, {"frequency_cm-1": 261, "symmetry": "Bu (⊥ b)", "relative_intensity": 11, "raman_active": false, "kinetic_energy": "Mg 73%, Ge 20%"}, {"frequency_cm-1": 281, "symmetry": "Au (∥ b)", "relative_intensity": 1, "raman_active": false, "kinetic_energy": "Ge 46%, Mg 45%"}, {"frequency_cm-1": 300, "symmetry": "Ag", "relative_intensity": null, "raman_active": true, "kinetic_energy": "O 50%, Mg 45%"}, {"frequency_cm-1": 314, "symmetry": "Bu (⊥ b)", "relative_intensity": 25, "raman_active": false, "kinetic_energy": "O 50%, Mg 36%"}, {"frequency_cm-1": 326, "symmetry": "Bg", "relative_intensity": null, "raman_active": true, "kinetic_energy": "O 88%", "motion": "stretches Mg–O"}, {"frequency_cm-1": 333, "symmetry": "Ag", "relative_intensity": null, "raman_active": true, "kinetic_energy": "Mg 47%, O 35%, Ge 18%"}, {"frequency_cm-1": 370, "symmetry": "Bu (⊥ b)", "relative_intensity": 23, "raman_active": false, "kinetic_energy": "O 52%, Mg 26%, Ge 22%"}, {"frequency_cm-1": 388, "symmetry": "Bg", "relative_intensity": null, "raman_active": true, "kinetic_energy": "Mg 75%", "motion": "stretches Mg–O"}, {"frequency_cm-1": 391, "symmetry": "Bg", "relative_intensity": null, "raman_active": true, "kinetic_energy": "O 88%", "motion": "stretches Ge–O"}, {"frequency_cm-1": 393, "symmetry": "Bu (⊥ b)", "relative_intensity": 39, "raman_active": false, "kinetic_energy": "O 56%, Ge 39%"}, {"frequency_cm-1": 394, "symmetry": "Au (∥ b)", "relative_intensity": 7, "raman_active": false, "kinetic_energy": "O 89%", "motion": "stretches Mg–O"}, {"frequency_cm-1": 403, "symmetry": "Ag", "relative_intensity": null, "raman_active": true, "kinetic_energy": "Ge 41%, O 39%, Mg 20%"}, {"frequency_cm-1": 438, "symmetry": "Au (∥ b)", "relative_intensity": 100, "raman_active": false, "kinetic_energy": "O 71%, Ge 26%", "motion": "stretches Ge–O"}, {"frequency_cm-1": 447, "symmetry": "Bu (⊥ b)", "relative_intensity": 15, "raman_active": false, "kinetic_energy": "O 76%, Mg 16%", "motion": "stretches Ge–O and Mg–O"}, {"frequency_cm-1": 448, "symmetry": "Bg", "relative_intensity": null, "raman_active": true, "kinetic_energy": "O 98%", "motion": "stretches Ge–O"}, {"frequency_cm-1": 449, "symmetry": "Ag", "relative_intensity": null, "raman_active": true, "kinetic_energy": "O 71%, Ge 20%"}, {"frequency_cm-1": 457, "symmetry": "Bu (⊥ b)", "relative_intensity": 10, "raman_active": false, "kinetic_energy": "O 46%, Ge 46%"}, {"frequency_cm-1": 490, "symmetry": "Au (∥ b)", "relative_intensity": 2, "raman_active": false, "kinetic_energy": "O 99%", "motion": "stretches Ge–O"}, {"frequency_cm-1": 519, "symmetry": "Ag", "relative_intensity": null, "raman_active": true, "kinetic_energy": "O 99%", "motion": "stretches Ge–O"}, {"frequency_cm-1": 553, "symmetry": "Bg", "relative_intensity": null, "raman_active": true, "kinetic_energy": "O 94%", "motion": "stretches Ge–O"}, {"frequency_cm-1": 561, "symmetry": "Bu (⊥ b)", "relative_intensity": 33, "raman_active": false, "kinetic_energy": "O 70%, Ge 24%", "motion": "stretches Ge–O"}, {"frequency_cm-1": 572, "symmetry": "Au (∥ b)", "relative_intensity": 1, "raman_active": false, "kinetic_energy": "O 92%", "motion": "stretches Ge–O"}, {"frequency_cm-1": 572, "symmetry": "Ag", "relative_intensity": null, "raman_active": true, "kinetic_energy": "O 89%"}, {"frequency_cm-1": 606, "symmetry": "Bu (⊥ b)", "relative_intensity": 6, "raman_active": false, "kinetic_energy": "O 93%", "motion": "stretches Ge–O"}, {"frequency_cm-1": 643, "symmetry": "Ag", "relative_intensity": null, "raman_active": true, "kinetic_energy": "O 99%", "motion": "stretches Ge–O"}, {"frequency_cm-1": 650, "symmetry": "Au (∥ b)", "relative_intensity": 3, "raman_active": false, "kinetic_energy": "O 97%", "motion": "stretches Ge–O"}, {"frequency_cm-1": 653, "symmetry": "Bg", "relative_intensity": null, "raman_active": true, "kinetic_energy": "O 97%", "motion": "stretches Ge–O"}, {"frequency_cm-1": 657, "symmetry": "Bu (⊥ b)", "relative_intensity": 21, "raman_active": false, "kinetic_energy": "O 82%, Ge 16%", "motion": "stretches Ge–O and Mg–O"}, {"frequency_cm-1": 699, "symmetry": "Ag", "relative_intensity": null, "raman_active": true, "kinetic_energy": "O 99%", "motion": "stretches Ge–O and Mg–O"}, {"frequency_cm-1": 700, "symmetry": "Bu (⊥ b)", "relative_intensity": 5, "raman_active": false, "kinetic_energy": "O 97%", "motion": "stretches Ge–O"}, {"frequency_cm-1": 770, "symmetry": "Ag", "relative_intensity": null, "raman_active": true, "kinetic_energy": "O 96%", "motion": "stretches Ge–O and Mg–O"}]}, "structure": {"cell": {"a": 9.912, "b": 5.691, "c": 4.882, "beta": 102.67}, "sites": [["Mg", "4i", 0.2874, 0, 0.8953], ["Ge", "2a", 0, 0, 0], ["Ge", "4h", 0, 0.2603, 0.5], ["O", "4i", 0.0999, 0, 0.3728], ["O", "4i", 0.3946, 0, 0.5992], ["O", "8j", 0.1135, 0.2262, 0.8697]], "relaxed_in": "r²SCAN", "starting_structure": "a calculated one from the Alexandria database"}, "ground_state": {"method": "r²SCAN", "program": "dft", "energy_above_hull_meV_per_atom": 37, "magnetic_order": "none"}, "notes_on_the_results": {"notes": ["The Born charges, as means over directions and each element's atoms, are 2.20 for Mg, 3.61 for Ge and −1.90 for O."]}, "run_times": {"this_property": ["r²SCAN DFPT Γ-point phonons, permittivity and Born charges with their ground state (13 atoms, 64 k-points, 64-point k-mesh for the density and further k-points of its own for the field's response): 82 s on 4 vCPUs (Intel Xeon Platinum 8259CL)."]}}